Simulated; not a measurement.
{"formula": "CaAu2InAl", "space_group": "P4/nmm", "property": "Bader charges", "method": {"name": "r²SCAN, with Bader's analysis of the density", "program": "our DFT code", "known_error": "In our tests on over 100 crystals, our DFT code's and VASP's mean charges of an element differed by 0.01 e in the median, and by about 0.3 e at most, in perchlorates, where our DFT code's match a calculation with all the electrons."}, "notes": ["Sites are numbered by element in the order of the structure's list, and are given only where an element's atoms differ by 0.05 e or more.", "A Bader charge is not an oxidation state: in a salt it's usually smaller, and in an alloy it also counts how the atoms share the space.", "Our own script averages the atoms' charges, and gives any maximum of the density on a bond between two like atoms of a non-metal or metalloid to those atoms.", "Electrons between the atoms, as in an electride, count as an atom's unless the density has a maximum there.", "The values leave out spin–orbit coupling."], "values": {"mean_charges_e": {"Ca": 1.47, "Au": -1.75, "In": 0.28, "Al": 1.76}, "charges_of_unlike_sites_e": {"Au1": -1.81, "Au2": -1.69}, "mean_basin_volumes_Å3": {"Ca": 14.8, "Au": 31.6, "In": 22.4, "Al": 8.4}}, "structure": {"origin_choice": 2, "cell": {"a": 4.46, "c": 10.952}, "sites": [["Ca", "2c", 0.25, 0.25, 0.2381], ["Au", "2a", 0.75, 0.25, 0], ["Au", "2c", 0.25, 0.25, 0.6596], ["In", "2b", 0.75, 0.25, 0.5], ["Al", "2c", 0.25, 0.25, 0.8841]], "relaxed_in": "r²SCAN", "starting_structure": "a calculated one from the Open Quantum Materials Database"}, "ground_state": {"method": "r²SCAN", "program": "our DFT code", "energy_above_hull_meV_per_atom": 4, "magnetic_order": "none"}, "run_times": {"this_property": ["Our DFT code, r²SCAN single point with Bader charges (10 atoms, 384 k-points): 25 s on 4 vCPUs (AMD EPYC)."]}}